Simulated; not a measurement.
{"formula": "Y2CuAuO4", "space_group": "P-6m2", "property": "Raman spectrum", "method": {"name": "harmonic modes at Γ, from force constants, Born charges and Raman tensors by perturbation theory in r²SCAN, with Placzek's formula for a powder's areas at 532 nm and 300 K, off resonance", "program": "The DFT code, with our own scripts for the modes, their symmetries and their areas", "known_error": "In our tests on 40 insulators, half of 110 measured Raman lines were met within 1.4%, and nine in ten within 7%; the line of largest area was the one that is measured strongest in 8 of 10 crystals (whose spectra we took from memory), and no efficiency was set against a measured one."}, "notes": ["Strongest means of largest area. Widths aren't calculated, and a narrow line may stand taller.", "Only a few kinds of bond are examined in naming a mode's motion, so it may also stretch others.", "Copper's filled 3d levels lie too high in r²SCAN, which often makes the gap far too narrow, so the electrons' response may be several times too large.", "Stability away from Γ wasn't calculated.", "The values leave out spin–orbit coupling.", "The remaining notes are on the crystal's structure and ground state.", "r²SCAN binds monovalent Cu in oxides too weakly against divalent Cu and the metal, by about 0.1 eV for each Cu atom in our test against measurement. So it makes Cu₂O unstable against CuO and Cu, though the real one is stable.", "r²SCAN puts Cu's and Ag's filled d levels too high, so such a compound's gap is typically 0.8 to 1.5 eV too narrow, and can close."], "caution": "Some of these results are doubtful; see the notes after them.", "values": {"lines_allowed_by_symmetry": 10, "strongest_line_cm-1": 653, "strongest_line_percent_of_area": 24, "strongest_line_efficiency_1e-9_per_cm_per_sr": 60, "total_efficiency_1e-9_per_cm_per_sr": 250, "lines": [{"frequency_cm-1": 33, "symmetry": "E″", "area_percent_of_strongest": null, "kinetic_energy_and_motion": "Y 75%, O 25%"}, {"frequency_cm-1": 78, "symmetry": "E′", "area_percent_of_strongest": 89, "kinetic_energy_and_motion": "Au 59%, Y 19%, Cu 18%"}, {"frequency_cm-1": 122, "symmetry": "E′", "area_percent_of_strongest": 30, "kinetic_energy_and_motion": "Cu 67%, Y 29%"}, {"frequency_cm-1": 189, "symmetry": "A1′", "area_percent_of_strongest": 2, "kinetic_energy_and_motion": "Y 95%"}, {"frequency_cm-1": 301, "symmetry": "E″", "area_percent_of_strongest": 4, "kinetic_energy_and_motion": "O 75%, Y 25%"}, {"frequency_cm-1": 333, "symmetry": "E′", "area_percent_of_strongest": 1, "kinetic_energy_and_motion": "O 82%, Y 16%"}, {"frequency_cm-1": 374, "symmetry": "E″", "area_percent_of_strongest": 60, "kinetic_energy_and_motion": "O 100%"}, {"frequency_cm-1": 398, "symmetry": "E′", "area_percent_of_strongest": 97, "kinetic_energy_and_motion": "O 99%"}, {"frequency_cm-1": 653, "symmetry": "A1′", "area_percent_of_strongest": 100, "kinetic_energy_and_motion": "O 96%"}, {"frequency_cm-1": 677, "symmetry": "A1′", "area_percent_of_strongest": 39, "kinetic_energy_and_motion": "O 98%; stretches Cu–O"}], "optical_modes_by_where_symmetry_allows_them": {"Raman": "3A1′ + 3E″", "infrared": "4A2″", "Raman and infrared": "4E′"}, "mean_electronic_permittivity": 4.89}, "structure": {"cell": {"a": 3.545, "c": 11.691}, "sites": [["Y", "2g", 0, 0, 0.2421], ["Cu", "1c", "1/3", "2/3", 0], ["Au", "1f", "2/3", "1/3", 0.5], ["O", "2h", "1/3", "2/3", 0.1546], ["O", "2i", "2/3", "1/3", 0.3272]], "relaxed_in": "r²SCAN", "starting_structure": "a calculated one from the Open Quantum Materials Database"}, "ground_state": {"method": "r²SCAN", "program": "dft", "energy_above_hull_meV_per_atom": 95, "magnetic_order": "none"}, "notes_on_the_results": {"notes": ["Its lines under 50 cm⁻¹ aren't counted among the strongest, in the shares or in the efficiencies. They lie close to the laser's own line, and their areas go nearly as the inverse square of an unsure frequency. As calculated, and in percent of the strongest line above 50 cm⁻¹, the area is 153 at 33 cm⁻¹.", "The line at 398 cm⁻¹ is 97% as strong as the strongest, so a small error could make them change places.", "In the vibration at 653 cm⁻¹, with the largest move of an atom taken as 0.1 Å, the first-order changes of length include +0.10 Å for Au–O (2.02 Å long) and −0.05 to +0.01 Å for Y–O (2.28 to 2.29 Å long).", "For the three strongest lines above 50 cm⁻¹, the sites with at least 15% of the kinetic energy are: O2 (94%) in the A1′ line at 653 cm⁻¹; O2 (60%) and O1 (39%) in the E′ line at 398 cm⁻¹; Au (59%), Y (19%) and Cu (18%) in the E′ line at 78 cm⁻¹. An element's sites are numbered in the structure's order.", "With a least direct gap of only 2.93 eV in r²SCAN, the Raman strengths are rough, and in our test a gap of 1.2 eV gave ZnO the wrong strongest line. They grow fast as a gap narrows, so any error in the gap shows in them, and a laser of 2.33 eV that is near the real gap, or above it, gives other strengths, by resonance.", "Polar modes are given at their transverse frequencies, with only the Raman area that is scattered within about 15 cm⁻¹ of those. Their longitudinal and oblique waves scatter at other frequencies, up to 729 cm⁻¹, and are left out of the lines, the total and the shares."]}, "run_times": {"this_property": ["r²SCAN DFPT Γ-point phonons, permittivity and Born charges with their ground state (8 atoms, 192 k-points, further k-points of its own for the field's response): 48 s on 16 vCPUs (Intel Xeon).", "r²SCAN DFPT Raman tensors and χ⁽²⁾ with their ground state (8 atoms, 98 k-points, 300-point k-mesh for the density and further k-points of its own for the field's response): 59 s on 16 vCPUs (Intel Xeon).", "Together these used 29 vCPU-minutes."]}}